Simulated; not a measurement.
{"formula": "Ti2AlC", "space_group": "P6_3/mmc", "property": "relaxed structure and ground state", "method": {"name": "HSEsol", "program": "dft", "in_general": "The crystal is relaxed with density functional theory in a plane-wave PAW code, using HSEsol, a hybrid of PBEsol with a quarter of exact exchange at short range, with spin. DFT starts from a learned potential's guess (PET-MAD or PET-OMat) where that lies near the starting structure, and from the starting structure too where the guess goes far. A few collinear magnetic orders are tried wherever a moment survives, and the relaxation keeps the starting symmetry unless such an order lowers it. All this is at 0 K, for perfectly ordered crystals, without zero-point energy, spin–orbit coupling, a Hubbard U or long-range dispersion forces. Here r²SCAN relaxes each crystal first and searches its magnetic orders. HSEsol then relaxes it again on a coarser k-mesh, and its energy is corrected to the usual mesh by the change that r²SCAN shows between the two. In HSE06, where we tested it, that leaves an error of about 2 meV per atom in an insulator, and up to 20 in a metal. Where both functionals give a crystal no moments and a gap of over 0.15 eV, and r²SCAN shows that the coarser mesh displaces its structure, that is corrected in the same way.", "caveats": ["HSEsol keeps HSE06's screening length, which HSE06's authors chose partly by its agreement with 13 solids' measured band gaps."]}, "notes": ["HSEsol began from r²SCAN's result, and ran on a coarser k-mesh. Its energy is corrected to the usual mesh by the change that r²SCAN shows between the two, which in a metal leaves it uncertain by 5 to 20 meV per atom."], "values": {"volume_Å3_per_atom": 13.47, "density_g_per_cm3": 4.15, "formation_energy_eV_per_atom": -0.853, "band_gap_eV": 0.0, "magnetic_order": "none"}, "structure": {"cell": {"a": 3.025, "c": 13.597}, "sites": [["Ti", "4f", "1/3", "2/3", 0.583], ["Al", "2c", "1/3", "2/3", 0.25], ["C", "2a", 0, 0, 0]], "relaxed_in": "HSEsol", "starting_structure": "a calculated one from the Materials Project", "before_relaxation": {"space_group": "P6_3/mmc", "cell": {"a": 3.057, "c": 13.686}, "sites": [["Ti", "4f", "1/3", "2/3", 0.584], ["Al", "2c", "1/3", "2/3", 0.25], ["C", "2a", 0, 0, 0]]}}, "notes_on_the_results": {"notes": ["Relaxed Ti₂AlC: space group P6_3/mmc, 8 atoms in the primitive cell, 13.47 Å³ per atom, 4.15 g/cm³", "Neighbours: Ti has 3 C at 2.08 Å, 9 Ti (3 at 2.85 and 6 at 3.02 Å) and 3 Al at 2.86 Å. Al has 6 Ti at 2.86 Å and 6 Al at 3.02 Å [anticuboctahedron]. C has 6 Ti at 2.08 Å [CTi₆ octahedron, angles 87 to 93°].", "Formation energy: −0.853 eV per atom, from ω-Ti (space group P6/mmm, ferrimagnetic in the lowest state that our search found in HSEsol, unlike the real metal; HSEsol puts this form 27 meV per atom lower than hcp Ti), fcc Al (space group Fm-3m) and graphite (space group P6_3/mmc).", "Magnetism: no moments. No lower state with moments came from a search in r²SCAN, or from a start with high spins in HSEsol.", "r²SCAN had relaxed the crystal to 13.86 Å³ per atom.", "Band gap (HSEsol): none, so it is a metal."]}, "run_times": {"this_calculation": ["r²SCAN single point, 7 runs (8 atoms): from 3 s (128 k-points) to 35 s (432 k-points, spin-polarised, light settings) on 4 vCPUs, summing to 85 s.", "r²SCAN relaxation (8 atoms, 432 k-points, 5 steps): 37 s on 4 vCPUs (Intel Xeon).", "HSEsol single point, 3 runs (8 atoms, 128 k-points): from 14 s to 51 s (spin-polarised) on 16 vCPUs (AMD EPYC), summing to 95 s.", "HSEsol relaxation (8 atoms, 128 k-points, 5 steps): 64 s on 16 vCPUs (AMD EPYC).", "Together these used 51 vCPU-minutes."]}}